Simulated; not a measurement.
{"formula": "BaMgIn", "space_group": "C2/m", "property": "Bader charges", "method": {"name": "r²SCAN, with Bader's analysis of the density", "program": "our DFT code", "known_error": "In our tests on over 100 crystals, our DFT code's and VASP's mean charges of an element differed by 0.01 e in the median, and by about 0.3 e at most, in perchlorates, where our DFT code's match a calculation with all the electrons."}, "notes": ["A Bader charge is not an oxidation state: in a salt it's usually smaller, and in an alloy it also counts how the atoms share the space.", "Our own script averages the atoms' charges, and gives any maximum of the density on a bond between two like atoms of a non-metal or metalloid to those atoms.", "Electrons between the atoms, as in an electride, count as an atom's unless the density has a maximum there."], "caution": "The crystal's structure or ground state is in some doubt; see the notes after the results.", "values": {"mean_charges_e": {"Ba": 1.11, "Mg": 0.64, "In": -1.75}, "mean_basin_volumes_Å3": {"Ba": 32.3, "Mg": 20.6, "In": 48.7}}, "structure": {"cell": {"a": 12.302, "b": 5.306, "c": 8.702, "beta": 134.36}, "sites": [["Ba", "4i", 0.0503, 0, 0.3018], ["Mg", "4i", 0.3277, 0, 0.2473], ["In", "4i", 0.3408, 0, 0.8955]], "relaxed_in": "r²SCAN", "starting_structure": "a calculated one from the Alexandria database"}, "ground_state": {"method": "r²SCAN", "program": "our DFT code", "energy_above_hull_meV_per_atom": 43, "magnetic_order": "none"}, "notes_on_the_results": {"notes": ["The remaining notes are on the crystal's structure and ground state.", "The crystal lies 43 meV per atom above another structure of this formula, one from Alexandria in space group P4/nmm."]}, "run_times": {"this_property": ["Our DFT code, r²SCAN single point with Bader charges (6 atoms, 480 k-points): 43 s on 4 vCPUs (Intel Xeon)."]}}